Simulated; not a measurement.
{"material": "amorphous Ge₁₆Te₆₃Se₂₁", "family": "selector and phase-change alloys", "design": {"base": "Te", "second": "Se", "second_percent": 21, "third": "Ge", "third_percent": 16, "fourth": null, "fourth_percent": 0}, "nominal_atomic_percent": {"Ge": 16.0, "Se": 21.0, "Te": 63.0}, "method": "One cell of this glass, which learned potentials quenched from the melt and DFT then relaxed. One cell's values scatter about the glass's. The melts were cooled under a load, which was chosen to bring six trial glasses near their measured densities. So fast a quench leaves more disorder than a real glass has, and the composition may really crystallise or unmix. The cells were relaxed in r²SCAN+rVV10 at one k-point, without spin, first by VASP and then more tightly by our DFT code, which moved this cell's atoms by up to 0.08 Å. The density, the neighbours, the spectrum and HSE06's levels are our DFT code's, of the cells as it left them. The moduli, the formation energy and any dielectric constant are VASP's, of the cells as VASP had left them. A cell counts as relaxed if no force is over 0.15 eV/Å. A learned potential proposes how the ions follow a strain or a field, and directions in which it slides are pinned. That can leave one cell's modulus a fifth too high. The moduli are Voigt's averages, an upper bound. Neighbours are counted within 0.4 Å of the sum of their covalent radii but not across four-membered rings, and their means are over the atoms. The mean bond length averages each kind of bond's median. The formation energy is from the elements' crystals and molecules, whose runs had their own cutoff and k-meshes, with no correction. The electrons' responses are plain r²SCAN's. The spectrum is our DFT code's, of independent electrons on a 2×2×2 mesh, with the empty bands raised by HSE06's shift. Tauc's line is fitted where α is 100,000 to 400,000 per cm. The index is at 1550 nm, from that spectrum alone. The index leaves out the defects' absorption, below the Tauc gap or under 0.25 eV in r²SCAN. From that cut up to the foot of the range of Tauc's fit, or to 0.2 eV above the cut if that is higher, ε₂ is capped by a curve of Tauc's form, (1 − cut/E)², which is scaled to meet the spectrum there, so that ε₂ falls to zero with no step. That shape is a choice. The cut, and the share of ε₂ that the cap keeps, are the whole glass's. A nearly gapless cell's index can be a fifth from the others'. In plain r²SCAN this cell's gap is 0.27 eV at Γ, but 0.05 eV on the spectrum's mesh, so a gap at Γ overstates its band gap.", "check_against_measurements": {"summary": "Against measurements on chalcogenide films and glasses, this method's mean error, and its root-mean-square error in a change, were: density 3% low and 4% (32 cases, and 1 with no value); Young's modulus 14% low and 20% (32 cases); index 7% high and 11% (18 cases); dielectric constant κ 4% high and 24% (8 cases, and 2 with no value); Tauc gap 22% low and 29% (27 cases). Over amorphous materials of all sorts, they were 1% high and 2% for 50 bond lengths, and 1% high and 13% for 53 coordination numbers. Between like materials the Tauc gap did no better than predicting no change. There were too few cases to judge dielectric constant κ. No formation energy or thermal conductivity was compared. The check didn't have the cap on the spectrum, or our DFT code's relaxation, spectra and levels, so the errors with those are untested.", "properties": {"density": {"bar": "met", "least_change_taken_as_resolved": "10%"}, "Young's modulus": {"bar": "missed, with an error in a change of 20%, against a bar of 13% and 44% for predicting no change", "least_change_taken_as_resolved": "22%"}, "refractive index": {"bar": "missed, with an error in a change of 11%, against a bar of 3.5% and 22% for predicting no change", "least_change_taken_as_resolved": "13%"}, "mean bond length": {"bar": "missed, with an error in a change of 2.7% among films, against a bar of 2% and 22% for predicting no change", "least_change_taken_as_resolved": "4%"}, "mean coordination number": {"bar": "missed, with an error in a change of 13% (15% among films), against a bar of 10% and 69% for predicting no change", "least_change_taken_as_resolved": "17%"}}, "failed": {"Tauc gap, between like materials": "an error in a change of 29%, against a bar of 9% and 24% for predicting no change"}}, "atoms_in_the_cell": {"Ge": 16, "Se": 21, "Te": 63}, "density_g_per_cm3": 5.197, "youngs_modulus_gpa": null, "mean_coordination": 2.36, "mean_bond_length_angstrom": 2.618, "formation_energy_ev_per_atom": 0.013, "refractive_index": 3.768, "tauc_gap_ev": 0.76, "bulk_modulus_gpa": null, "shear_modulus_gpa": null, "hse06_gap_between_levels_at_gamma_ev": 0.42, "failures": ["It gave no response to a field. As VASP had left it, its gap in r²SCAN is under 0.25 eV, which is too narrow for a finite field."], "structure_from_the_learned_potential": {"cubic_cell_side_angstrom": 15.053, "positions_angstrom": {"Ge": [[7.77, 4.995, 12.831], [0.919, 4.757, 6.616], [13.143, 5.911, 4.787], [13.485, 12.277, 10.364], [2.137, 4.628, 14.886], [8.218, 6.314, 0.741], [4.919, 2.558, 14.306], [11.821, 0.408, 5.162], [1.762, 0.959, 13.778], [0.324, 6.095, 9.879], [8.879, 14.823, 4.447], [1.204, 12.519, 12.784], [4.234, 11.899, 0.253], [10.323, 8.203, 4.831], [0.58, 0.116, 10.506], [14.397, 14.115, 7.235]], "Se": [[10.858, 13.448, 4.234], [7.428, 5.519, 2.838], [9.695, 5.025, 14.475], [0.905, 2.071, 11.837], [9.551, 8.235, 1.358], [2.752, 10.953, 13.684], [0.566, 14.076, 14.488], [6.453, 6.572, 14.296], [13.619, 4.669, 6.753], [14.699, 10.908, 11.928], [13.448, 14.514, 11.137], [7.149, 2.58, 13.592], [4.076, 0.438, 13.484], [3.713, 4.238, 13.134], [14.599, 11.967, 8.256], [2.289, 13.593, 10.975], [1.629, 4.357, 8.861], [0.797, 0.709, 8.219], [14.195, 4.923, 2.847], [9.946, 1.868, 4.884], [12.158, 14.883, 7.469]], "Te": [[1.232, 10.923, 4.802], [7.459, 14.714, 2.236], [6.54, 0.346, 11.522], [7.794, 8.542, 4.09], [3.375, 0.825, 5.162], [6.127, 13.024, 10.014], [5.772, 2.125, 5.798], [13.041, 8.734, 10.05], [5.208, 9.711, 1.321], [8.761, 4.032, 9.818], [12.09, 14.751, 0.531], [0.139, 13.935, 4.728], [11.121, 8.15, 14.337], [13.943, 1.433, 4.195], [1.493, 2.336, 0.933], [10.787, 2.85, 8.401], [3.197, 13.637, 1.9], [3.204, 5.905, 1.82], [6.826, 10.255, 7.857], [10.972, 2.098, 12.683], [9.587, 0.562, 14.755], [0.011, 5.658, 13.816], [8.151, 9.872, 11.494], [4.706, 2.621, 1.874], [4.267, 4.957, 5.596], [10.941, 11.709, 10.085], [4.859, 10.475, 5.925], [13.951, 8.392, 5.212], [6.415, 6.254, 6.766], [7.754, 10.875, 0.617], [11.002, 12.183, 1.266], [14.889, 8.594, 1.162], [3.425, 7.598, 9.188], [8.979, 11.616, 6.625], [13.022, 2.593, 14.657], [10.0, 13.245, 12.219], [9.202, 0.409, 10.671], [12.161, 9.553, 3.428], [11.992, 4.353, 1.548], [9.487, 6.672, 8.551], [1.773, 3.084, 4.726], [6.412, 12.954, 14.321], [4.389, 14.347, 8.276], [10.753, 9.007, 7.284], [12.828, 2.879, 10.264], [12.866, 5.762, 10.607], [8.36, 11.194, 3.701], [5.287, 13.374, 3.665], [2.862, 11.562, 7.477], [7.406, 2.933, 2.411], [2.514, 8.262, 0.54], [7.512, 14.083, 6.492], [0.171, 8.268, 8.425], [11.634, 10.887, 13.95], [4.141, 10.134, 10.106], [10.577, 5.62, 4.558], [14.995, 11.103, 2.274], [2.005, 6.87, 5.561], [9.704, 7.622, 11.192], [5.806, 6.223, 9.463], [5.717, 1.828, 8.59], [5.634, 9.067, 12.255], [1.71, 6.904, 11.949]]}}, "structure_relaxed_by_dft": {"cubic_cell_side_angstrom": 15.139, "positions_angstrom": {"Ge": [[7.671, 4.977, 12.904], [0.88, 4.668, 6.577], [13.151, 5.981, 4.829], [13.489, 12.391, 10.462], [2.27, 4.624, 14.765], [8.281, 6.302, 0.677], [5.018, 2.458, 14.222], [11.768, 0.524, 5.318], [1.849, 0.925, 13.731], [0.398, 6.058, 9.753], [8.828, 14.947, 4.677], [1.234, 12.58, 12.82], [4.264, 11.966, 0.16], [10.153, 8.177, 5.228], [0.506, 0.119, 10.56], [14.361, 14.256, 7.318]], "Se": [[10.821, 13.614, 4.489], [7.596, 5.433, 2.806], [9.677, 5.034, 14.436], [0.892, 2.071, 11.86], [9.47, 8.271, 1.398], [2.899, 11.06, 13.538], [0.625, 14.161, 14.497], [6.341, 6.362, 14.528], [13.666, 4.676, 6.74], [14.738, 11.053, 12.045], [13.482, 14.613, 11.275], [7.259, 2.478, 13.525], [4.143, 0.389, 13.329], [3.866, 4.179, 13.036], [14.474, 12.08, 8.287], [2.214, 13.655, 10.965], [1.618, 4.234, 8.797], [0.731, 0.708, 8.287], [14.127, 5.108, 2.815], [9.85, 1.94, 5.018], [12.178, 0.003, 7.634]], "Te": [[1.372, 11.266, 4.888], [7.533, 14.61, 2.423], [6.844, 0.543, 11.145], [7.621, 8.642, 4.512], [3.042, 0.723, 5.147], [6.07, 13.255, 9.84], [5.591, 2.022, 5.333], [13.23, 8.888, 9.739], [5.237, 9.714, 1.145], [8.825, 4.188, 10.147], [12.168, 14.809, 0.836], [15.133, 14.119, 4.793], [11.622, 8.326, 15.103], [13.836, 1.533, 4.269], [1.6, 2.345, 0.753], [10.638, 2.97, 8.464], [3.247, 13.737, 1.811], [3.21, 5.944, 1.669], [6.894, 10.415, 8.051], [11.266, 2.163, 13.036], [9.779, 0.607, 14.903], [0.191, 5.644, 13.603], [8.158, 9.789, 12.027], [4.897, 2.576, 1.699], [4.353, 4.767, 5.443], [10.994, 11.653, 10.442], [4.786, 10.775, 6.149], [13.851, 8.503, 5.228], [6.626, 5.859, 6.714], [7.831, 10.911, 0.61], [11.211, 12.332, 1.49], [15.067, 8.741, 1.4], [3.645, 7.714, 8.799], [8.946, 11.745, 6.712], [13.13, 2.922, 14.941], [10.129, 13.346, 12.507], [9.55, 0.309, 10.726], [11.791, 9.696, 3.85], [11.83, 4.729, 1.594], [9.507, 6.85, 8.933], [1.758, 3.132, 4.597], [6.5, 13.024, 14.429], [4.245, 14.541, 8.187], [11.114, 8.994, 7.675], [12.857, 2.949, 10.16], [13.037, 5.69, 10.568], [8.332, 11.136, 3.626], [5.275, 13.261, 3.548], [2.917, 11.963, 7.757], [7.588, 2.961, 2.218], [2.533, 8.299, 0.413], [7.558, 14.201, 6.842], [0.256, 8.223, 8.204], [11.654, 10.924, 14.236], [4.294, 9.998, 10.309], [10.598, 5.677, 4.623], [0.155, 11.258, 2.334], [1.925, 6.794, 5.566], [9.815, 7.658, 11.539], [5.627, 5.898, 9.283], [6.261, 1.806, 8.01], [5.652, 8.673, 12.305], [1.807, 6.977, 11.764]]}}, "structure_as_vasp_had_left_it": {"cubic_cell_side_angstrom": 15.14, "positions_angstrom": {"Ge": [[7.671, 4.964, 12.908], [0.859, 4.673, 6.574], [13.137, 5.981, 4.806], [13.485, 12.387, 10.466], [2.269, 4.627, 14.771], [8.271, 6.317, 0.677], [5.005, 2.451, 14.239], [11.789, 0.522, 5.29], [1.839, 0.926, 13.736], [0.395, 6.063, 9.752], [8.84, 14.953, 4.666], [1.23, 12.578, 12.829], [4.263, 11.962, 0.175], [10.127, 8.158, 5.229], [0.505, 0.116, 10.564], [14.366, 14.25, 7.312]], "Se": [[10.831, 13.609, 4.47], [7.532, 5.463, 2.8], [9.673, 5.031, 14.448], [0.894, 2.074, 11.857], [9.476, 8.277, 1.405], [2.882, 11.049, 13.564], [0.61, 14.163, 14.502], [6.349, 6.403, 14.497], [13.641, 4.678, 6.729], [14.741, 11.045, 12.043], [13.482, 14.609, 11.287], [7.255, 2.464, 13.561], [4.134, 0.381, 13.343], [3.858, 4.17, 13.037], [14.471, 12.074, 8.289], [2.22, 13.655, 10.976], [1.613, 4.239, 8.791], [0.732, 0.703, 8.289], [14.157, 5.111, 2.808], [9.876, 1.946, 4.981], [12.178, 15.134, 7.611]], "Te": [[1.382, 11.253, 4.894], [7.527, 14.646, 2.414], [6.841, 0.524, 11.177], [7.594, 8.649, 4.509], [3.057, 0.716, 5.176], [6.089, 13.236, 9.846], [5.6, 2.043, 5.369], [13.243, 8.881, 9.744], [5.24, 9.709, 1.162], [8.805, 4.177, 10.179], [12.189, 14.838, 0.829], [0.02, 14.111, 4.786], [11.645, 8.334, 15.122], [13.866, 1.529, 4.251], [1.59, 2.345, 0.762], [10.613, 2.946, 8.482], [3.242, 13.73, 1.834], [3.237, 5.929, 1.677], [6.853, 10.424, 8.04], [11.254, 2.152, 13.0], [9.778, 0.597, 14.901], [0.189, 5.668, 13.617], [8.157, 9.833, 11.961], [4.864, 2.578, 1.718], [4.363, 4.77, 5.462], [10.989, 11.648, 10.443], [4.73, 10.779, 6.124], [13.839, 8.509, 5.206], [6.668, 5.858, 6.714], [7.844, 10.91, 0.602], [11.245, 12.349, 1.517], [15.083, 8.728, 1.402], [3.643, 7.686, 8.799], [8.939, 11.725, 6.712], [13.146, 2.881, 14.902], [10.136, 13.328, 12.537], [9.55, 0.293, 10.748], [11.749, 9.718, 3.868], [11.871, 4.712, 1.564], [9.531, 6.837, 8.927], [1.778, 3.139, 4.609], [6.496, 13.027, 14.436], [4.265, 14.543, 8.191], [11.127, 8.953, 7.679], [12.845, 2.958, 10.172], [13.025, 5.712, 10.566], [8.338, 11.14, 3.621], [5.287, 13.265, 3.564], [2.888, 11.986, 7.761], [7.562, 2.977, 2.244], [2.559, 8.287, 0.415], [7.596, 14.211, 6.85], [0.261, 8.219, 8.18], [11.704, 10.938, 14.261], [4.264, 10.01, 10.274], [10.584, 5.671, 4.549], [0.187, 11.249, 2.32], [1.88, 6.801, 5.538], [9.782, 7.662, 11.538], [5.688, 5.929, 9.299], [6.276, 1.81, 8.046], [5.644, 8.732, 12.292], [1.811, 6.984, 11.761]]}}, "notes_on_the_results": {"why_null": "Values of youngs_modulus_gpa, bulk_modulus_gpa and shear_modulus_gpa that aren't known to be sound are left out."}, "run_times": ["melt and quench on a learned NEP in LAMMPS, and an anneal on PET-MAD-S 1.6, 6 runs (100 atoms): 1,037 to 1,092 s each on 4 vCPUs (AMD EPYC, Intel Xeon).", "r²SCAN+rVV10 relaxation in our DFT code, 6 runs (100 atoms): 92 to 450 s each on 8 vCPUs (AMD EPYC, Intel Xeon).", "r²SCAN optical spectrum and HSE06 levels in our DFT code, 6 runs (100 atoms): 141 to 219 s each on 16 vCPUs (AMD EPYC, Intel Xeon)."]}